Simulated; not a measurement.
{"formula": "LiAgNiF4", "space_group": "Imma", "property": "orbital make-up of the electronic states", "method": {"name": "r²SCAN+U (U = 2.4 eV on Ni), with Löwdin's projections of the states", "program": "our DFT code", "known_error": "In our tests on eleven compounds of Cr to Ni, VASP's U, which acts on other orbitals than our DFT code's, gave the d states 1 to 9 points more of the valence edge, in one made the lowest empty state another band's, and moved the d states' centre up by up to 0.4 eV and the anion's p down by up to 0.6 in the five where those were compared, while another choice of orbitals often changes a share by 10 to 60% of itself."}, "notes": ["Our DFT code projects the states on free atoms' orbitals, made orthogonal by Löwdin's method, and our own script averages over energy, so counts and shares are approximate.", "A shell's centre is the mean energy of the middle 80% of its filled states, over all its element's atoms, and its marks are the means around their 10% and 90% points. Its count includes its share of the bonds, so a formally empty shell has one too.", "What a shell has below the lowest energy that is counted, as in the 2s bands of N, O and F, is left out, so its count can be short.", "Energies are from the valence-band top, and states are counted down to −12 eV. A shell may have gaps between its marks, so its centre is a mean and needn't be a level. Weight in a distant band can pull a mark far out, and the centre too.", "The U lowers the filled states of the shell that it acts on and raises the empty ones, so these figures depend on its size.", "The shares of the highest filled and the lowest empty state are means over any states that are degenerate with them. Those within 0.3 eV can differ, since a flatter band nearby can outweigh that state.", "The remaining notes are on the crystal's structure and ground state.", "In our tests on five chlorides and bromides, the gap in r²SCAN with a U was up to 1.5 eV too narrow. We have tested no fluoride, whose gap may be several eV too narrow.", "r²SCAN+U can choose the wrong magnetic order, or give one to a crystal that really has none."], "caution": "Some of these results are doubtful; see the notes after them.", "structure": {"cell": {"a": 5.721, "b": 6.335, "c": 9.664}, "sites": [["Li", "4c", 0.25, 0.25, 0.25], ["Ag", "4e", 0, 0.25, 0.6708], ["Ni", "4a", 0, 0, 0], ["F", "8h", 0, 0.0472, 0.2047], ["F", "8i", 0.2245, 0.25, 0.0048]], "relaxed_in": "r²SCAN+U (U = 2.4 eV on Ni)", "starting_structure": "a calculated one from the Alexandria database"}, "values": {"filled_shells": {"Ag 4d": {"electrons_per_atom": 9.9, "centre_eV": -0.8, "lower_mark_eV": -3.0, "upper_mark_eV": -0.1}, "Ni 3d": {"electrons_per_atom": 8.1, "centre_eV": -2.74, "lower_mark_eV": -5.7, "upper_mark_eV": -1.4}, "F 2p": {"electrons_per_atom": 5.7, "centre_eV": -3.98, "lower_mark_eV": -5.6, "upper_mark_eV": -1.8}}, "shares_within_0.3_eV_of_the_valence_band_top_percent": {"Ag 4d": 78, "F 2p": 19, "Ni 3d": 2, "the rest": 1}, "shares_within_0.3_eV_of_the_conduction_band_bottom_percent": {"F 2p": 6, "Ag 4d": 2, "the rest": 92}, "shares_of_the_highest_filled_state_percent": {"Ag 4d": 75, "F 2p": 21, "Ni 3d": 3, "the rest": 1}, "shares_of_the_lowest_empty_state_percent": {"F 2p": 4, "Ag 4d": 2, "the rest": 94}}, "ground_state": {"method": "r²SCAN+U", "program": "our DFT code", "energy_above_hull_meV_per_atom": 66, "magnetic_order": "antiferromagnetic"}, "notes_on_the_results": {"notes": ["The rest of the states lies in shells that aren't named, such as most elements' outer s, or in no orbital, as between the atoms. At the conduction-band bottom it is so large that the named shells are a poor description. Most metals' empty p shells aren't projected on, so their neighbours' counts and shares take in part of that weight."]}, "run_times": {"this_property": ["Our DFT code, r²SCAN+U single point with density of states (28 atoms, 60 k-points, 540-point k-mesh for the density of states, spin-polarised): 2.7 min on 16 vCPUs (Intel Xeon)."]}}